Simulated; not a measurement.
{"formula": "InAlN2", "space_group": "Pna2_1", "property": "shifts of the vibrations at Γ with pressure", "method": {"name": "harmonic modes at Γ, from force constants by perturbation theory in r²SCAN, in cells with 2% less and more volume, with the shape and atoms relaxed", "program": "The DFT code, with our own scripts for the modes and their slopes", "known_error": "In our tests on 14 insulators without moments, half of 62 measured slopes, all under 10 cm⁻¹ per GPa, were met within 0.4, and nine in ten within 1.1."}, "notes": ["A Grüneisen parameter is −d ln ν/d ln V, and a slope is that times the frequency over the bulk modulus, both at zero pressure and 0 K.", "In our tests, two codes' Grüneisen parameters differed by up to 0.15 for lines above 170 cm⁻¹, and mostly by up to 0.4 for those from 90 to 150, and none under 90 was compared. For a line near 90 cm⁻¹ that pressure softens fast, they were −5.9 and −4.4.", "Polar modes are taken at their transverse frequencies.", "The remaining notes are on the crystal's structure and ground state.", "The gap in r²SCAN is typically 20 to 30% too narrow, by our tests."], "values": {"highest_mode_slope_cm-1_per_GPa": 5.5, "highest_mode_gruneisen_parameter": 1.31, "least_gruneisen_parameter_of_modes_from_50_cm-1": -0.4, "modes": [{"frequency_cm-1": 110, "symmetry": "A1", "allowed_in": "Raman and infrared", "gruneisen_parameter": -0.1, "slope_cm-1_per_GPa": -0.1, "kinetic_energy_and_motion": "In 92%"}, {"frequency_cm-1": 117, "symmetry": "B1", "allowed_in": "Raman and infrared", "gruneisen_parameter": -0.4, "slope_cm-1_per_GPa": -0.2, "kinetic_energy_and_motion": "In 84%"}, {"frequency_cm-1": 117, "symmetry": "A2", "allowed_in": "Raman", "gruneisen_parameter": -0.1, "slope_cm-1_per_GPa": -0.1, "kinetic_energy_and_motion": "In 88%"}, {"frequency_cm-1": 127, "symmetry": "A2", "allowed_in": "Raman", "gruneisen_parameter": 0.5, "slope_cm-1_per_GPa": 0.3, "kinetic_energy_and_motion": "In 93%"}, {"frequency_cm-1": 151, "symmetry": "A1", "allowed_in": "Raman and infrared", "gruneisen_parameter": 0.1, "slope_cm-1_per_GPa": 0.1, "kinetic_energy_and_motion": "In 91%"}, {"frequency_cm-1": 155, "symmetry": "B1", "allowed_in": "Raman and infrared", "gruneisen_parameter": 0.6, "slope_cm-1_per_GPa": 0.5, "kinetic_energy_and_motion": "In 89%"}, {"frequency_cm-1": 161, "symmetry": "B2", "allowed_in": "Raman and infrared", "gruneisen_parameter": 0.5, "slope_cm-1_per_GPa": 0.5, "kinetic_energy_and_motion": "In 89%"}, {"frequency_cm-1": 168, "symmetry": "B2", "allowed_in": "Raman and infrared", "gruneisen_parameter": 0.8, "slope_cm-1_per_GPa": 0.8, "kinetic_energy_and_motion": "In 97%"}, {"frequency_cm-1": 181, "symmetry": "A2", "allowed_in": "Raman", "gruneisen_parameter": 0.5, "slope_cm-1_per_GPa": 0.5, "kinetic_energy_and_motion": "In 94%"}, {"frequency_cm-1": 256, "symmetry": "B1", "allowed_in": "Raman and infrared", "gruneisen_parameter": 0.74, "slope_cm-1_per_GPa": 1.1, "kinetic_energy_and_motion": "Al 49%, In 29%, N 22%"}, {"frequency_cm-1": 260, "symmetry": "A1", "allowed_in": "Raman and infrared", "gruneisen_parameter": 0.94, "slope_cm-1_per_GPa": 1.4, "kinetic_energy_and_motion": "Al 49%, In 26%, N 25%"}, {"frequency_cm-1": 276, "symmetry": "A1", "allowed_in": "Raman and infrared", "gruneisen_parameter": 0.47, "slope_cm-1_per_GPa": 0.7, "kinetic_energy_and_motion": "Al 65%, N 26%"}, {"frequency_cm-1": 289, "symmetry": "A2", "allowed_in": "Raman", "gruneisen_parameter": 0.36, "slope_cm-1_per_GPa": 0.6, "kinetic_energy_and_motion": "Al 73%, N 25%"}, {"frequency_cm-1": 293, "symmetry": "B2", "allowed_in": "Raman and infrared", "gruneisen_parameter": 0.88, "slope_cm-1_per_GPa": 1.5, "kinetic_energy_and_motion": "Al 47%, In 31%, N 22%"}, {"frequency_cm-1": 343, "symmetry": "A2", "allowed_in": "Raman", "gruneisen_parameter": 0.96, "slope_cm-1_per_GPa": 1.9, "kinetic_energy_and_motion": "Al 59%, N 30%"}, {"frequency_cm-1": 346, "symmetry": "B1", "allowed_in": "Raman and infrared", "gruneisen_parameter": 0.88, "slope_cm-1_per_GPa": 1.8, "kinetic_energy_and_motion": "Al 63%, N 26%"}, {"frequency_cm-1": 401, "symmetry": "B2", "allowed_in": "Raman and infrared", "gruneisen_parameter": 1.08, "slope_cm-1_per_GPa": 2.5, "kinetic_energy_and_motion": "Al 68%, N 25%"}, {"frequency_cm-1": 415, "symmetry": "A1", "allowed_in": "Raman and infrared", "gruneisen_parameter": 0.75, "slope_cm-1_per_GPa": 1.8, "kinetic_energy_and_motion": "Al 77%, N 18%"}, {"frequency_cm-1": 421, "symmetry": "B1", "allowed_in": "Raman and infrared", "gruneisen_parameter": 1.14, "slope_cm-1_per_GPa": 2.8, "kinetic_energy_and_motion": "Al 54%, N 34%"}, {"frequency_cm-1": 430, "symmetry": "B2", "allowed_in": "Raman and infrared", "gruneisen_parameter": 0.88, "slope_cm-1_per_GPa": 2.2, "kinetic_energy_and_motion": "Al 81%, N 15%"}, {"frequency_cm-1": 436, "symmetry": "A2", "allowed_in": "Raman", "gruneisen_parameter": 0.78, "slope_cm-1_per_GPa": 2.0, "kinetic_energy_and_motion": "Al 68%, N 31%"}, {"frequency_cm-1": 487, "symmetry": "A2", "allowed_in": "Raman", "gruneisen_parameter": 1.34, "slope_cm-1_per_GPa": 3.8, "kinetic_energy_and_motion": "N 80%, Al 16%"}, {"frequency_cm-1": 510, "symmetry": "A1", "allowed_in": "Raman and infrared", "gruneisen_parameter": 1.22, "slope_cm-1_per_GPa": 3.6, "kinetic_energy_and_motion": "N 90%"}, {"frequency_cm-1": 510, "symmetry": "B1", "allowed_in": "Raman and infrared", "gruneisen_parameter": 1.33, "slope_cm-1_per_GPa": 3.9, "kinetic_energy_and_motion": "N 86%"}, {"frequency_cm-1": 518, "symmetry": "A1", "allowed_in": "Raman and infrared", "gruneisen_parameter": 1.24, "slope_cm-1_per_GPa": 3.7, "kinetic_energy_and_motion": "N 90%"}, {"frequency_cm-1": 524, "symmetry": "B2", "allowed_in": "Raman and infrared", "gruneisen_parameter": 1.27, "slope_cm-1_per_GPa": 3.8, "kinetic_energy_and_motion": "N 96%"}, {"frequency_cm-1": 547, "symmetry": "B1", "allowed_in": "Raman and infrared", "gruneisen_parameter": 1.07, "slope_cm-1_per_GPa": 3.4, "kinetic_energy_and_motion": "N 79%, Al 18%"}, {"frequency_cm-1": 555, "symmetry": "A2", "allowed_in": "Raman", "gruneisen_parameter": 1.42, "slope_cm-1_per_GPa": 4.5, "kinetic_energy_and_motion": "N 92%"}, {"frequency_cm-1": 575, "symmetry": "B2", "allowed_in": "Raman and infrared", "gruneisen_parameter": 1.22, "slope_cm-1_per_GPa": 4.0, "kinetic_energy_and_motion": "N 73%, Al 26%"}, {"frequency_cm-1": 579, "symmetry": "A1", "allowed_in": "Raman and infrared", "gruneisen_parameter": 1.58, "slope_cm-1_per_GPa": 5.3, "kinetic_energy_and_motion": "N 69%, Al 30%; stretches Al–N"}, {"frequency_cm-1": 582, "symmetry": "B1", "allowed_in": "Raman and infrared", "gruneisen_parameter": 1.41, "slope_cm-1_per_GPa": 4.7, "kinetic_energy_and_motion": "N 74%, Al 25%; stretches Al–N"}, {"frequency_cm-1": 583, "symmetry": "A2", "allowed_in": "Raman", "gruneisen_parameter": 1.34, "slope_cm-1_per_GPa": 4.5, "kinetic_energy_and_motion": "N 85%"}, {"frequency_cm-1": 592, "symmetry": "A1", "allowed_in": "Raman and infrared", "gruneisen_parameter": 1.35, "slope_cm-1_per_GPa": 4.6, "kinetic_energy_and_motion": "N 97%"}, {"frequency_cm-1": 610, "symmetry": "B2", "allowed_in": "Raman and infrared", "gruneisen_parameter": 1.4, "slope_cm-1_per_GPa": 4.9, "kinetic_energy_and_motion": "N 84%, Al 15%; stretches Al–N"}, {"frequency_cm-1": 624, "symmetry": "B2", "allowed_in": "Raman and infrared", "gruneisen_parameter": 1.48, "slope_cm-1_per_GPa": 5.3, "kinetic_energy_and_motion": "N 80%, Al 19%; stretches Al–N"}, {"frequency_cm-1": 642, "symmetry": "A2", "allowed_in": "Raman", "gruneisen_parameter": 1.44, "slope_cm-1_per_GPa": 5.3, "kinetic_energy_and_motion": "N 76%, Al 24%; stretches Al–N"}, {"frequency_cm-1": 656, "symmetry": "B1", "allowed_in": "Raman and infrared", "gruneisen_parameter": 1.45, "slope_cm-1_per_GPa": 5.5, "kinetic_energy_and_motion": "N 79%, Al 21%; stretches Al–N"}, {"frequency_cm-1": 678, "symmetry": "A1", "allowed_in": "Raman and infrared", "gruneisen_parameter": 1.71, "slope_cm-1_per_GPa": 6.7, "kinetic_energy_and_motion": "N 76%, Al 24%; stretches Al–N"}, {"frequency_cm-1": 687, "symmetry": "B1", "allowed_in": "Raman and infrared", "gruneisen_parameter": 1.63, "slope_cm-1_per_GPa": 6.5, "kinetic_energy_and_motion": "N 82%, Al 17%; stretches Al–N"}, {"frequency_cm-1": 695, "symmetry": "A2", "allowed_in": "Raman", "gruneisen_parameter": 1.58, "slope_cm-1_per_GPa": 6.3, "kinetic_energy_and_motion": "N 81%, Al 19%; stretches Al–N"}, {"frequency_cm-1": 695, "symmetry": "B2", "allowed_in": "Raman and infrared", "gruneisen_parameter": 1.52, "slope_cm-1_per_GPa": 6.1, "kinetic_energy_and_motion": "N 87%; stretches Al–N"}, {"frequency_cm-1": 710, "symmetry": "B2", "allowed_in": "Raman and infrared", "gruneisen_parameter": 1.32, "slope_cm-1_per_GPa": 5.4, "kinetic_energy_and_motion": "N 93%; stretches Al–N"}, {"frequency_cm-1": 713, "symmetry": "A1", "allowed_in": "Raman and infrared", "gruneisen_parameter": 1.57, "slope_cm-1_per_GPa": 6.4, "kinetic_energy_and_motion": "N 80%, Al 20%; stretches Al–N"}, {"frequency_cm-1": 722, "symmetry": "A2", "allowed_in": "Raman", "gruneisen_parameter": 1.42, "slope_cm-1_per_GPa": 5.9, "kinetic_energy_and_motion": "N 85%, Al 15%; stretches Al–N"}, {"frequency_cm-1": 736, "symmetry": "B1", "allowed_in": "Raman and infrared", "gruneisen_parameter": 1.31, "slope_cm-1_per_GPa": 5.5, "kinetic_energy_and_motion": "N 85%; stretches Al–N"}], "bulk_modulus_GPa": 174, "percent_change_of_axes_for_1_percent_of_volume": {"a": 0.34, "b": 0.33, "c": 0.33}}, "structure": {"cell": {"a": 5.714, "b": 6.646, "c": 5.359}, "sites": [["In", "4a", 0.0908, 0.1235, 0], ["Al", "4a", 0.0761, 0.6256, 0.0028], ["N", "4a", 0.0596, 0.6032, 0.3545], ["N", "4a", 0.1042, 0.147, 0.4061]], "relaxed_in": "r²SCAN", "starting_structure": "a calculated one from the Materials Project"}, "ground_state": {"method": "r²SCAN", "program": "dft", "energy_above_hull_meV_per_atom": 14, "magnetic_order": "none"}, "notes_on_the_results": {"notes": ["A separate calculation of its harmonic spectrum, by frozen waves, found no imaginary mode at its own wavevectors."]}, "run_times": {"this_property": ["r²SCAN relaxation in a fixed cell, 6 runs (16 atoms, 200 k-points): from 10 s (2 steps) to 18 s (4 steps) on 16 vCPUs (AMD EPYC), summing to 87 s.", "r²SCAN DFPT Γ-point phonons with their ground state, 3 runs (16 atoms, 72 k-points): 35 to 36 s each on 16 vCPUs (AMD EPYC), summing to 1.8 min.", "Together these used 52 vCPU-minutes."]}}